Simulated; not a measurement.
{"material": "amorphous Hf₅₃Al₃₆Sr₁₁ oxide", "family": "amorphous high-κ oxides", "design": {"base": "Hf", "second": "Al", "second_percent": 36, "third": "Sr", "third_percent": 11, "fourth": null, "fourth_percent": 0, "nitrogen": 0}, "nominal_atomic_percent": {"Al": 13.28, "Hf": 19.56, "O": 63.1, "Sr": 4.06}, "method": "One cell of this glass, which learned potentials quenched from the melt and DFT then relaxed. One cell's values scatter about the glass's. Springs kept the hot anions from pairing. So fast a quench leaves more disorder than a real glass has, and the composition may really crystallise or unmix. VASP then calculated the cells in r²SCAN+rVV10 at one k-point, without spin. A cell counts as relaxed if no force is over 0.15 eV/Å. A learned potential proposes how the ions follow a strain or a field, and directions in which it slides are pinned. That can leave one cell's modulus a fifth too high. The moduli are Voigt's averages, an upper bound. Neighbours are counted within 1.32 times the cation's usual distance to its three nearest anions, and their means are over the cations. The mean bond length averages each kind of bond's median. The formation energy is from the elements' crystals and molecules, whose runs had their own cutoff and k-meshes, with no correction. The electrons' responses are plain r²SCAN's. The spectrum is of independent electrons on a finer mesh, with the empty bands raised by HSE06's shift. Tauc's line is fitted where α is 30,000 to 200,000 per cm, and no gap is given where it ends well below the cells' lowest transitions. The index is at 633 nm, from ε∞ in a finite field, with that spectrum's dispersion.", "check_against_measurements": {"summary": "Against measurements on dense films and bulk glasses of oxides and oxynitrides, this method's mean error, and its root-mean-square error in a change, were: density 1% low and 5% (45 cases); Young's modulus 18% low and 21% (29 cases); index 1% high and 3% (34 cases); dielectric constant κ 3% low and 37% (76 cases); Tauc gap 13% low and 23% (31 cases, and 1 with no value). Over amorphous materials of all sorts, they were 1% high and 2% for 50 bond lengths, and 1% high and 13% for 53 coordination numbers. No formation energy or thermal conductivity was compared.", "properties": {"density": {"bar": "met", "least_change_taken_as_resolved": "12%"}, "Young's modulus": {"bar": "missed, with an error in a change of 21% (23% among films), against a bar of 11% and 64% for predicting no change", "least_change_taken_as_resolved": "26%"}, "refractive index": {"bar": "missed, with an error in a change of 4.1% among films, against a bar of 3.5% and 19% for predicting no change", "least_change_taken_as_resolved": "7%"}, "dielectric constant κ": {"bar": "missed, with an error in a change of 37% (45% among films), against a bar of 15% and 90% for predicting no change", "least_change_taken_as_resolved": "57%"}, "Tauc gap": {"bar": "missed, with an error in a change of 23%, against a bar of 9% and 39% for predicting no change", "least_change_taken_as_resolved": "26%"}, "mean bond length": {"bar": "missed, with an error in a change of 2.7% among films, against a bar of 2% and 22% for predicting no change", "least_change_taken_as_resolved": "4%"}, "mean coordination number": {"bar": "missed, with an error in a change of 13% (15% among films), against a bar of 10% and 69% for predicting no change", "least_change_taken_as_resolved": "17%"}}}, "atoms_in_the_cell": {"Al": 14, "Hf": 20, "O": 65, "Sr": 4}, "density_g_per_cm3": 6.751, "youngs_modulus_gpa": 102.667, "mean_coordination": 5.395, "mean_bond_length_angstrom": 2.06, "formation_energy_ev_per_atom": -3.53, "bulk_modulus_gpa": 112.246, "shear_modulus_gpa": 38.094, "failures": [], "structure_from_the_learned_potential": {"cubic_cell_side_angstrom": 10.955, "positions_angstrom": {"Al": [[6.759, 9.853, 0.168], [9.108, 4.029, 1.598], [5.776, 0.978, 5.488], [2.092, 10.619, 4.147], [5.997, 0.669, 8.567], [10.619, 4.58, 5.619], [10.446, 9.13, 3.662], [10.028, 10.57, 0.762], [0.377, 7.303, 7.262], [3.501, 10.664, 6.856], [8.065, 3.966, 4.027], [7.809, 9.42, 8.422], [9.805, 4.484, 9.189], [3.848, 10.764, 1.239]], "Hf": [[2.652, 2.731, 5.099], [7.546, 6.088, 7.842], [5.358, 4.198, 6.035], [4.043, 7.351, 7.649], [1.668, 9.764, 9.46], [7.509, 7.034, 2.23], [1.827, 4.881, 7.621], [0.914, 1.671, 7.916], [5.423, 6.577, 10.798], [6.201, 3.448, 9.567], [2.09, 5.488, 10.655], [10.172, 10.357, 6.364], [10.126, 7.619, 10.299], [2.43, 8.198, 1.616], [8.569, 2.301, 7.0], [4.83, 8.951, 4.175], [3.216, 2.382, 10.252], [8.226, 7.955, 5.384], [8.754, 1.873, 10.433], [10.634, 6.304, 2.556]], "O": [[0.187, 9.46, 10.92], [1.816, 1.351, 3.976], [3.109, 5.873, 8.899], [3.372, 4.528, 6.221], [8.768, 8.854, 9.733], [5.587, 5.894, 7.153], [2.231, 3.155, 8.596], [10.103, 8.251, 6.499], [7.379, 1.664, 5.541], [8.181, 6.071, 5.918], [10.784, 4.456, 1.818], [0.485, 10.565, 7.978], [6.473, 10.148, 9.374], [6.732, 8.009, 3.874], [5.233, 0.223, 7.032], [9.366, 7.631, 3.635], [2.486, 1.143, 6.722], [6.671, 8.1, 0.645], [9.162, 3.652, 5.384], [10.069, 10.268, 2.431], [5.142, 7.729, 9.218], [8.406, 4.157, 8.009], [4.55, 7.852, 5.752], [1.939, 0.839, 9.61], [9.249, 7.081, 1.104], [10.87, 5.581, 7.052], [6.028, 3.175, 7.504], [8.574, 5.296, 2.834], [6.642, 5.436, 9.648], [8.458, 2.805, 2.704], [10.32, 1.415, 6.442], [4.909, 1.676, 9.452], [3.431, 1.483, 1.097], [4.575, 4.061, 10.55], [7.022, 2.592, 0.22], [4.633, 2.3, 5.195], [0.987, 3.449, 6.233], [8.249, 10.872, 0.451], [7.414, 8.122, 7.309], [2.208, 3.734, 0.457], [5.842, 10.707, 4.261], [8.496, 10.675, 7.43], [3.156, 9.363, 8.012], [0.619, 9.939, 4.803], [6.17, 5.746, 1.604], [8.98, 9.839, 4.779], [9.146, 3.892, 10.789], [2.062, 6.908, 6.783], [10.121, 2.544, 8.803], [0.285, 5.523, 4.311], [6.376, 4.282, 4.322], [3.505, 6.731, 0.556], [3.816, 7.696, 2.957], [0.567, 5.033, 9.416], [0.903, 7.997, 2.994], [5.55, 10.479, 1.259], [0.708, 7.93, 8.899], [9.226, 6.257, 9.122], [2.906, 3.916, 3.557], [0.934, 6.819, 0.753], [2.979, 9.563, 0.149], [10.406, 1.297, 0.458], [2.906, 10.083, 2.636], [3.387, 10.108, 5.203], [7.507, 1.659, 8.769]], "Sr": [[1.065, 2.402, 2.003], [2.634, 6.239, 4.482], [7.906, 0.436, 3.122], [4.954, 3.6, 2.16]]}}, "structure_relaxed_by_dft": {"cubic_cell_side_angstrom": 10.95, "positions_angstrom": {"Al": [[6.736, 9.843, 0.175], [9.097, 4.024, 1.593], [5.783, 0.982, 5.487], [2.078, 10.617, 4.129], [5.99, 0.664, 8.566], [10.608, 4.588, 5.621], [10.429, 9.113, 3.671], [10.016, 10.542, 0.754], [0.389, 7.309, 7.256], [3.502, 10.655, 6.838], [8.067, 3.966, 4.027], [7.826, 9.422, 8.433], [9.8, 4.478, 9.199], [3.828, 10.759, 1.228]], "Hf": [[2.655, 2.729, 5.111], [7.554, 6.079, 7.839], [5.358, 4.203, 6.027], [4.057, 7.348, 7.657], [1.675, 9.761, 9.447], [7.503, 7.028, 2.227], [1.82, 4.882, 7.615], [0.909, 1.669, 7.918], [5.414, 6.551, 10.797], [6.192, 3.444, 9.57], [2.099, 5.489, 10.649], [10.17, 10.361, 6.359], [10.147, 7.601, 10.302], [2.402, 8.213, 1.595], [8.572, 2.299, 7.001], [4.851, 8.945, 4.178], [3.202, 2.385, 10.246], [8.223, 7.947, 5.388], [8.739, 1.858, 10.438], [10.623, 6.302, 2.552]], "O": [[0.218, 9.445, 10.934], [1.8, 1.358, 3.99], [3.113, 5.872, 8.895], [3.37, 4.518, 6.228], [8.818, 8.874, 9.726], [5.58, 5.898, 7.145], [2.223, 3.158, 8.592], [10.104, 8.246, 6.491], [7.387, 1.658, 5.538], [8.17, 6.053, 5.905], [10.773, 4.459, 1.794], [0.484, 10.556, 7.974], [6.477, 10.143, 9.375], [6.733, 8.004, 3.87], [5.23, 0.229, 7.026], [9.356, 7.613, 3.644], [2.489, 1.145, 6.723], [6.668, 8.091, 0.648], [9.168, 3.639, 5.375], [10.043, 10.23, 2.423], [5.152, 7.729, 9.229], [8.438, 4.156, 7.999], [4.572, 7.873, 5.766], [1.934, 0.841, 9.612], [9.245, 7.082, 1.106], [10.868, 5.593, 7.047], [6.069, 3.21, 7.497], [8.571, 5.292, 2.83], [6.639, 5.429, 9.632], [8.454, 2.804, 2.703], [10.328, 1.419, 6.433], [4.9, 1.69, 9.433], [3.438, 1.49, 1.089], [4.564, 4.086, 10.554], [7.004, 2.588, 0.24], [4.641, 2.301, 5.198], [0.981, 3.454, 6.232], [8.231, 10.858, 0.453], [7.436, 8.113, 7.326], [2.188, 3.726, 0.444], [5.847, 10.708, 4.256], [8.49, 10.68, 7.427], [3.157, 9.362, 8.002], [0.611, 9.938, 4.798], [6.168, 5.73, 1.601], [8.966, 9.827, 4.78], [9.117, 3.886, 10.781], [2.072, 6.907, 6.778], [10.116, 2.525, 8.813], [0.287, 5.511, 4.303], [6.375, 4.273, 4.311], [3.497, 6.737, 0.574], [3.787, 7.743, 2.966], [0.561, 5.036, 9.415], [0.891, 7.986, 2.999], [5.529, 10.462, 1.274], [0.732, 7.916, 8.896], [9.218, 6.256, 9.128], [2.916, 3.914, 3.56], [0.927, 6.819, 0.743], [2.995, 9.557, 0.123], [10.393, 1.281, 0.463], [2.82, 10.104, 2.584], [3.386, 10.111, 5.176], [7.492, 1.662, 8.776]], "Sr": [[1.058, 2.406, 2.01], [2.632, 6.235, 4.467], [7.912, 0.433, 3.123], [4.973, 3.571, 2.159]]}}, "run_times": ["melt and quench on the learned potential PET-MAD-S 1.6 (with VASP's single points, to correct its pressure), 6 runs (97 to 103 atoms): 6,100 to 6,640 s each on 4 vCPUs (AMD EPYC).", "r²SCAN+rVV10 relaxation in VASP, 6 runs (97 to 103 atoms): 295 to 788 s each on 16 vCPUs (AMD EPYC, Intel Xeon).", "r²SCAN response to a field in VASP, 4 runs (98 to 103 atoms): 686 to 1,016 s each on 16 vCPUs (AMD EPYC, Intel Xeon).", "r²SCAN+rVV10 force constants in VASP, 4 runs (98 to 103 atoms): 465 to 1,024 s each on 16 vCPUs (AMD EPYC, Intel Xeon).", "r²SCAN+rVV10 elastic constants in VASP, 6 runs (97 to 103 atoms): 842 to 1,842 s each on 16 vCPUs (AMD EPYC, Intel Xeon).", "HSE06 levels in VASP, 4 runs (98 to 103 atoms): 140 to 196 s each on 16 vCPUs (AMD EPYC, Intel Xeon).", "r²SCAN optical spectrum in VASP, 4 runs (98 to 103 atoms): 536 to 745 s each on 16 vCPUs (Intel Xeon)."]}